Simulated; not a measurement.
{"formula": "BaMg2InGa", "space_group": "I4mm", "property": "electric field gradients and quadrupole couplings", "method": {"name": "r²SCAN", "program": "dft", "known_error": "In our tests on 74 crystals, 83 quadrupole couplings of various elements lay typically 10% from the measured ones, and within 25% four times in five, though small ones can be far off."}, "notes": ["The gradients are for atoms at rest. Vzz is the tensor's principal value of largest size. A coupling is the size of eQVzz/h, for the isotope's tabulated quadrupole moment Q (Stone, IAEA, INDC(NDS)-0833, 2021).", "Spin–orbit coupling is left out, which can move the gradients at and beside In. In our tests it moved some heavy elements' by next to nothing, and Bi's in Bi₂Se₃ by over half."], "caution": "Some of these results are doubtful; see the notes after them.", "values": {"sites": {"Ba": {"Vzz_1e21_V_per_m2": 6.66, "asymmetry": 0.0, "isotope": "137Ba", "quadrupole_coupling_size_MHz": 38.0, "highest_NQR_line_MHz": 19.0}, "Mg": {"Vzz_1e21_V_per_m2": 0.46, "asymmetry": 0.14, "isotope": "25Mg", "quadrupole_coupling_size_MHz": 2.2, "highest_NQR_line_MHz": 0.656}, "In": {"Vzz_1e21_V_per_m2": null}, "Ga": {"Vzz_1e21_V_per_m2": 2.55, "asymmetry": 0.0, "Vzz_axis": "along c (towards a neighbouring In)", "isotope": "69Ga", "quadrupole_coupling_size_MHz": 10.5, "highest_NQR_line_MHz": 5.26}}}, "structure": {"cell": {"a": 4.798, "c": 12.089}, "sites": [["Ba", "2a", 0, 0, 0], ["Mg", "4b", 0, 0.5, 0.2392], ["In", "2a", 0, 0, 0.387], ["Ga", "2a", 0, 0, 0.6139]], "relaxed_in": "r²SCAN", "starting_structure": "a calculated one from the Open Quantum Materials Database"}, "ground_state": {"method": "r²SCAN", "program": "dft", "energy_above_hull_meV_per_atom": 3, "magnetic_order": "none"}, "notes_on_the_results": {"notes": ["In 10²¹ V/m², Vzz comes out as −0.93 (asymmetry 0.00) at In. That isn't given as a value, since it changes much with the k-points.", "At Ga, a coarser mesh of k-points changes the gradient by 6%.", "By Löwdin's projections, Ga's p orbital along the axis of Vzz holds 0.90 electrons, and the two across it 1.04 each on average. These counts move charge from anions to cations, so they compare only between sites with like neighbours, and to about 0.03 electron. In our tests an imbalance of under 0.2 electron followed the gradient poorly.", "At Ba and Mg, a coarser mesh of k-points may change the gradient by up to a quarter, or by 0.04 × 10²¹ V/m² where it is small."]}, "run_times": {"this_property": ["r²SCAN single point with electric field gradients (5 atoms, 3,087 k-points): 12 s on 16 vCPUs (AMD EPYC).", "r²SCAN single point with electric field gradients (5 atoms, 1,600 k-points): 24 s on 4 vCPUs (AMD EPYC).", "r²SCAN single point (5 atoms, 800 k-points): 14 s on 4 vCPUs (AMD EPYC).", "Together these used 5.7 vCPU-minutes."]}}